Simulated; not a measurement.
{"formula": "NiMn5S8", "space_group": "F-43m", "property": "magnetocrystalline anisotropy and orbital moments", "method": {"name": "r²SCAN with spin–orbit coupling, by second variation with a local stand-in for r²SCAN's exchange–correlation kernel in the spins' response", "program": "dft", "known_error": "We haven't tested its orbital moments against measurements."}, "notes": ["Orbital moments are means over a site's atoms, within atomic spheres, in second variation, and positive where parallel to the atom's spin.", "The finest k-mesh has 216 points, with 140 empty bands and a smearing of 0.1 eV.", "The remaining notes are on the crystal's structure and ground state.", "Without a U, r²SCAN can turn an insulating sulfide or selenide with moments into a metal, as r²SCAN did GaV₄S₈ in our tests, though most such metals had no gap in HSE06 either.", "r²SCAN can give a metal moments that are too large, or that the real one lacks, and can choose the wrong order.", "r²SCAN's large moments on Mn made several metals' volumes over 5% too large in our tests."], "caution": "The crystal's structure or ground state is in some doubt; see the notes after the results.", "structure": {"cell": {"a": 9.985}, "sites": [["Ni", "4a", 0, 0, 0], ["Mn", "4c", 0.25, 0.25, 0.25], ["Mn", "16e", 0.6253, 0.6253, 0.6253], ["S", "16e", 0.3841, 0.3841, 0.3841], ["S", "16e", 0.8702, 0.8702, 0.8702]], "relaxed_in": "r²SCAN", "starting_structure": "a calculated one from the Alexandria database"}, "values": {"anisotropy_constant_MJ_per_m3": null, "spin_magnetisation_T": 0.42, "orbital_moments_μB": {"spins along a": {"Ni": 0.083, "Mn1": 0.003}}}, "ground_state": {"method": "r²SCAN", "program": "dft", "energy_above_hull_meV_per_atom": 22, "magnetic_order": "ferrimagnetic"}, "notes_on_the_results": {"notes": ["In the calculated order, spins are parallel out to 3.54 Å, and opposed in all of the Mn2–Ni pairs at 4.14 Å and in all of the Mn1–Mn2 pairs at 4.14 Å. An element's sites are numbered as they come in the structure. The real crystal's pattern can be another.", "Spin–orbit coupling is added to the collinear state by second variation. In r²SCAN the spin moments within atomic spheres are Ni −1.11, Mn1 −3.89, Mn2 3.64, S1 −0.04, S2 −0.16 μB.", "The crystal and its order are cubic, so to second order in the coupling no direction is favoured. The fourth-order constant that is left isn't calculated. In a metal it is usually some hundredths of a MJ/m³, but can be much more where an atom has a large orbital moment.", "The remaining notes are on the crystal's structure and ground state.", "The Mn ions lie on a symmetry axis and, by a rough count from the net moment, may have their d level partly filled, and no run started from a Jahn–Teller distortion that alternates from ion to ion. So r²SCAN could have missed a gap that needs such a distortion, or an order of the orbitals or charges."]}, "run_times": {"this_property": ["r²SCAN single point with force-theorem magnetic anisotropy (14 atoms, 6×6×6 k-mesh, spin-polarised): 63 s on 16 vCPUs (AMD EPYC)."]}}